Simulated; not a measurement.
{"formula": "ZnMnGeO4", "space_group": "Pnma", "property": "electronic permittivity and Born charges", "method": {"name": "HSE06 perturbation theory, with the ions held, on the structure from r²SCAN+U (U = 1.7 eV on Mn), in its magnetic order", "program": "dft", "known_error": "In our tests of HSE06 on 15 magnetic insulators, beside four in which it gave no value or didn't finish, the electronic permittivity was typically 6% from the measured one, and no crystal's mean error was much over 10%, except in two compounds of Eu, whose values were 20 and 51% too high."}, "notes": ["The structure's stability wasn't tested in HSE06.", "The remaining notes are on the crystal's structure and ground state.", "In our tests on oxides of divalent Mn or Ni, the gap in r²SCAN with a U was mostly too narrow, by up to 1.8 eV.", "r²SCAN+U can choose the wrong magnetic order, or give one to a crystal that really has none."], "caution": "Some of these results are doubtful; see the notes after them.", "values": {"electronic_permittivity": null, "refractive_index": null, "principal_refractive_indices": null, "birefringence": null, "reflectance_below_the_gap": null, "electronic_polarisability_Å3_per_formula_unit": null, "electronic_permittivity_tensor": null, "born_charges_e": null}, "structure": {"cell": {"a": 10.696, "b": 6.187, "c": 4.971}, "sites": [["Zn", "4a", 0, 0, 0], ["Mn", "4c", 0.2231, 0.25, 0.489], ["Ge", "4c", 0.4094, 0.25, 0.9307], ["O", "4c", 0.0577, 0.25, 0.7363], ["O", "4c", 0.4115, 0.25, 0.2805], ["O", "8d", 0.1596, 0.5255, 0.2686]], "relaxed_in": "r²SCAN+U (U = 1.7 eV on Mn)", "starting_structure": "a calculated one from the Materials Project"}, "ground_state": {"method": "r²SCAN+U", "program": "dft", "energy_above_hull_meV_per_atom": 23, "magnetic_order": "antiferromagnetic"}, "notes_on_the_results": {"notes": ["The numbers that follow are only as calculated, and are too unsure to count as results. The response to a field didn't converge with the k-points of our usual mesh, and a run on a finer one gave no result.", "Electronic permittivity ε∞, with the ions held: 3.37 along a, 3.49 along b and 3.66 along c, with a mean of 3.51. Well below the gap and above the vibrations, the mean gives a refractive index of 1.873, and the birefringence is 0.078.", "Born charges in e, as means over directions: Zn +2.30 (principal values +1.76, +2.44 and +2.72), Mn +2.46 (principal values +2.16, +2.46 and +2.75), Ge +3.05 (principal values +2.69, +3.04 and +3.44), O1 −1.95 (principal values −2.19, −1.89 and −1.77), O2 −1.97 (principal values −2.64, −1.69 and −1.60), O3 −1.95 (principal values −2.33, −1.83 and −1.68)."]}, "run_times": {"this_property": ["HSE06 single point (28 atoms, 18 k-points, spin-polarised): 66 s on 16 vCPUs (AMD EPYC).", "HSE06 DFPT permittivity and Born charges with their ground state (28 atoms, 18 k-points, spin-polarised): 39 min on 32 vCPUs (AMD EPYC).", "PBEsol+U single point (28 atoms, 36 k-points, spin-polarised): 38 s on 4 vCPUs (AMD EPYC).", "PBEsol+U single point (28 atoms, 120 k-points, spin-polarised): 25 s on 16 vCPUs (AMD EPYC).", "PBEsol+U single point with band energies, 3 runs (28 atoms, 120 k-points, spin-polarised): from 29 s (bands at 7 k-points) to 59 s (bands at 68 k-points) on 16 vCPUs (AMD EPYC), summing to 2.1 min.", "PBEsol+U DFPT permittivity and Born charges with their ground state, 2 runs (28 atoms, spin-polarised): 3.0 min (18 k-points) and 7.6 min (48 k-points, 192-point k-mesh for the field's response in a reduced basis) on 16 vCPUs (AMD EPYC).", "HSE06 DFPT permittivity and Born charges with their ground state, unfinished (28 atoms, 64 k-points, spin-polarised): 10 h on 32 vCPUs (AMD EPYC).", "Together these used 344 vCPU-hours."]}}